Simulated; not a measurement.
{"formula": "AgZnF3", "space_group": "Pm-3m", "property": "Seebeck coefficient against doping and temperature", "of": {"carriers": "holes"}, "method": {"name": "Boltzmann equation at a constant relaxation time, on HSE06's bands with spin–orbit coupling", "program": "The DFT code and BoltzTraP2 26.3.1", "known_error": "In our only tests with gaps over 1 eV in r²SCAN, on three oxides and TiCoSb, whose gaps reach 2.2 eV, it fell short of all 14 measured coefficients, typically by a third. Our tests had bands that were fitted to HSE06's levels at fewer k-points."}, "notes": ["Each mass is that of one parabolic band with as many holes and the same conductivity or Seebeck coefficient.", "While one sign of carrier conducts, the coefficient depends on how the relaxation time changes with energy, and not on its length. The second set of values has scattering in proportion to the density of states, which in doped crystals missed measurements by more, nearly always falling short, and sometimes had the wrong sign.", "Doping only moves the Fermi level in the static crystal's bands, which is crude at 10²¹ per cm³. Phonon drag and polarons are left out, and whether the crystal can be so doped or so heated isn't calculated.", "The remaining notes are on the crystal's structure and ground state.", "A real form can lie above another if it is made at high pressure or temperature. DFT can also misrank two forms, as r²SCAN puts rutile above anatase, and hcp Co above bcc.", "r²SCAN puts Cu's and Ag's filled d levels too high, so such a compound's gap is typically 1 to 2 eV too narrow, and can close."], "caution": "Some of these results are doubtful; see the notes after them.", "structure": {"cell": {"a": 3.984}, "sites": [["Ag", "1a", 0, 0, 0], ["Zn", "1b", 0.5, 0.5, 0.5], ["F", "3c", 0, 0.5, 0.5]], "relaxed_in": "r²SCAN", "starting_structure": "a calculated one from the Materials Project"}, "values": {"net_doping_per_cm3": [1e+18, 1e+19, 1e+20, 1e+21], "seebeck_coefficient_microvolt_per_K": {"300 K": [825, 627, 429, 235], "600 K": [910, 712, 513, 316], "900 K": [955, 757, 558, 361]}, "seebeck_coefficient_with_scattering_by_density_of_states_microvolt_per_K": {"300 K": [761, 563, 366, 175], "600 K": [860, 661, 463, 267], "900 K": [924, 725, 527, 331]}, "conductivity_over_relaxation_time_1e18_per_ohm_m_s": {"300 K": [0.01, 0.1, 1.0, 9.4], "600 K": [0.006, 0.06, 0.6, 5.8], "900 K": [0.0044, 0.044, 0.44, 4.3]}, "fermi_level_below_the_valence_band_top_eV": {"300 K": [-0.18, -0.12, -0.06, 0.0], "600 K": [-0.44, -0.32, -0.2, -0.08], "900 K": [-0.71, -0.54, -0.36, -0.18]}, "conductivity_mass_in_electron_masses": {"300 K": [2.8, 2.8, 2.8, 3.0], "600 K": [4.7, 4.7, 4.7, 4.8], "900 K": [6.4, 6.4, 6.4, 6.5]}, "seebeck_mass_in_electron_masses": {"300 K": [13, 13, 13, 13], "600 K": [13, 13, 13, 12], "900 K": [12, 12, 12, 12]}, "highest_power_factor_over_relaxation_time_1e10_W_per_m_K2_s": {"300 K": 52, "600 K": 58, "900 K": 56}, "doping_at_that_power_factor_per_cm3": {"300 K": 1e+21, "600 K": 1e+21, "900 K": 1e+21}, "seebeck_coefficient_at_that_power_factor_microvolt_per_K": {"300 K": 235, "600 K": 316, "900 K": 361}, "gap_of_these_bands_eV": 3.79}, "ground_state": {"method": "r²SCAN", "program": "dft", "energy_above_hull_meV_per_atom": 33, "magnetic_order": "none"}, "notes_on_the_results": {"notes": ["HSE06's levels were calculated at every k-point. A rough fit to them, from r²SCAN's bands, served only to choose the first of those k-points.", "The bands have a gap of 3.79 eV, against a gap of 2.03 eV in r²SCAN with spin–orbit coupling.", "Within 0.3 eV of their top, the valence bands have maxima at M (3 valleys, shared by 2 bands), at R (one valley, 0.01 eV lower), at X (3 valleys, 0.03 eV lower), at M (3 valleys, 0.11 eV lower) and further off at other points. Valleys with a barrier of under 15 meV between them count as one. Where two bands cross, the interpolation can make the crossing look like a valley.", "The sums count the calculated bands' states within 1.2 eV of the band edges, with BoltzTraP2's limit on the Fermi function's argument (fd._FD_XMAX) set to 60. For the second set, our script finds the mean squared velocity at each energy in bins of 0.005 meV, on up to eight randomly shifted k-meshes.", "BoltzTraP2 interpolated the bands from 116 k-points that symmetry leaves distinct, and misses further points near the edges by about 2 meV. As a check, the sums were repeated with those further points in the interpolation, with other random shifts. That changes the given tables of Seebeck coefficients and conductivities by 1% or less, with a coefficient's size taken as at least 86 μV/K and at most 500.", "The highest power factor is sought among the dopings of 10¹⁷ to 10²¹ per cm³ that give the coefficient the carriers' own sign, and leave the Fermi level within 0.5 eV of the gap. At 300, 600 and 900 K it is still rising at one of those limits.", "The remaining notes are on the crystal's structure and ground state.", "The crystal lies 33 meV per atom above another structure of this formula, one built by analogy in space group R-3c."]}, "run_times": {"this_property": ["r²SCAN+SOC single point with band energies, 5 runs (5 atoms, 128 k-points): from 8 s (bands at 10 k-points) to 15 s (bands at 89 k-points) on 4 vCPUs (AMD EPYC), summing to 54 s.", "Gaussian-process model of a hybrid's correction to the bands, 4 runs: 1 s each on 4 vCPUs (AMD EPYC), summing to 4 s.", "HSE06+SOC single point with band energies, 5 runs (5 atoms, 5×5×5 k-mesh, light settings): from 33 s (bands at 25 k-points) to 88 s (bands at 170 k-points) on 16 vCPUs, summing to 4.7 min.", "BoltzTraP2, band interpolation and Boltzmann transport, 2 runs (5 atoms, 8 bands): 30 s (156 irreducible k-points) and 31 s (116 irreducible k-points) on 4 vCPUs (AMD EPYC).", "BoltzTraP2, band interpolation and search for valleys (5 atoms, 8 bands, 116 irreducible k-points): 5 s on 4 vCPUs (AMD EPYC).", "Together these used 83 vCPU-minutes."]}}